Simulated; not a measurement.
{"formula": "La2CoGa", "space_group": "Cmcm", "property": "relaxed structure and formation energy", "method": {"name": "r²SCAN", "program": "dft", "known_error": "On alloys and other crystals with few anions or none in our tests, it missed measured formation enthalpies by 0.05 eV per atom and volumes by 1.5% on average. Its competing phases and elements may have used any of our builds. Put on one zero, their energies agreed within 0.13 meV per atom in nine of ten, but about one magnetic run in fifty ended in another state."}, "notes": ["A learned potential took the relaxation's first steps, and DFT finished it. No distortion of lower symmetry was looked for, except any that an order of spins or orbitals brings, so the crystal may be unstable against one.", "The hull is built from a list of measured and predicted phases of these elements, in the same method. Most of those were relaxed by a learned potential and then loosely by DFT, which in a few left the potential's cell as it was.", "In our tests the cohesive energies of 22 transition metals missed by 0.4 eV per atom on average, and a compound carries its elements' errors in proportion.", "The states at the Fermi level are averaged over about 0.1 eV.", "A label such as La1 counts that element's sites, in the structure's order.", "The formation energy is relative to double hcp La, ferromagnetic fcc Co (lower in r²SCAN than its usual form) and α-Ga.", "Our list of phases has no other structure of this formula, so none was compared.", "r²SCAN puts the magnetic metals Cr, Fe and Co too low in energy beside many of their compounds, so one that has been made can seem unstable, most of all where that element is among its competing phases. In our tests, the formation energies of CoSb, Co₂P, Zr₂Co, HfCo₂, FeGe, FeSi and Cr₃Si lay about 0.1 to 0.2 eV per atom above measured ones, but those of Pt's alloys with Cr or Fe (CrPt₃, FePt, FePt₃ and Fe₃Pt) lay about as far below."], "structure": {"cell": {"a": 5.298, "b": 11.02, "c": 6.816}, "sites": [["La", "4a", 0, 0, 0], ["La", "4c", 0, 0.3149, 0.25], ["Co", "4c", 0, 0.8304, 0.25], ["Ga", "4c", 0, 0.6153, 0.25]], "relaxed_in": "r²SCAN", "before_relaxation": {"source": "a calculated one from the Alexandria database", "space_group": "Cmcm", "cell": {"a": 5.307, "b": 11.139, "c": 6.798}, "sites": [["La", "4a", 0, 0, 0], ["La", "4c", 0, 0.3105, 0.25], ["Co", "4c", 0, 0.8246, 0.25], ["Ga", "4c", 0, 0.6085, 0.25]]}}, "values": {"formation_energy_eV_per_atom": -0.244, "energy_above_hull_meV_per_atom": 139, "cohesive_energy_eV_per_atom": 4.1, "band_gap_eV": 0.0, "states_at_fermi_level_per_eV_per_atom": 0.65, "unenhanced_sommerfeld_coefficient_mJ_per_K2_per_mol_of_atoms": 1.52, "density_g_per_cm3": 6.78, "volume_Å3_per_atom": 24.87, "magnetic_order": "none", "dimensions_of_bonding": 3, "is_polar": false, "nearest_neighbours_Å": {"Co–Ga": 2.37, "La–Co": 2.53}, "neighbours": {"La1": "2 Co at 2.53 Å (180° apart), 4 Ga at 3.40 Å and 8 La (2 at 3.41, 4 at 3.75 and 2 at 3.87 Å)", "La2": "2 Co at 2.65 Å (173° apart), 5 Ga (1 at 3.31, 2 at 3.44 and 2 at 3.49 Å) and 6 La (4 at 3.75 and 2 at 3.87 Å) [2 more Co at 3.77 Å]", "Co": "1 Ga at 2.37 Å and 4 La (2 at 2.53 and 2 at 2.65 Å)", "Ga": "1 Co at 2.37 Å and 9 La at 3.31 to 3.49 Å"}, "lowest_mixture_of_other_formulas": [{"formula": "La5Ga3", "space_group": "P4/ncc", "share_of_atoms": 0.667, "formation_energy_eV_per_atom": -0.557, "structure_is_from": "the Materials Project"}, {"formula": "LaCo3", "space_group": "R-3m", "share_of_atoms": 0.333, "formation_energy_eV_per_atom": -0.036, "structure_is_from": "Alexandria"}], "energy_above_that_mixture_meV_per_atom": 139}, "notes_on_the_results": {"notes": ["No lower state came from starting with parallel or opposed spins."]}, "run_times": {"relaxation_and_ground_state": ["The learned potential PET-OMat, first guess at the structure, which DFT may not use (8 atoms): 14 s on 4 vCPUs (AMD EPYC).", "r²SCAN single point, 8 runs (8 atoms): from 14 s (192 k-points, light settings) to 45 s (480 k-points) on 4 vCPUs (Intel Xeon), summing to 4.0 min.", "r²SCAN single point, 4 runs (16 atoms, spin-polarised, light settings): from 17 s to 32 s (both of those: 96 k-points) on 16 vCPUs (Intel Xeon), summing to 84 s.", "r²SCAN relaxation (8 atoms, 240 k-points, 6 steps): 16 s on 16 vCPUs (Intel Xeon).", "r²SCAN single point with band energies (8 atoms, 240 k-points, bands at 208 k-points): 15 s on 16 vCPUs (Intel Xeon).", "Together these used 48 vCPU-minutes."]}}